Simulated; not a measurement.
{"formula": "C16H38I2N4O2", "space_group": "P-1", "property": "band gap", "method": {"name": "HSE06, without phonons or spin–orbit coupling, but for the values that name the coupling", "program": "dft", "known_error": "In our tests on crystals of molecules or rare-gas atoms, HSE06's gap was 2 to 4.6 eV narrower than our G₀W₀'s and 3.8 narrower than one measured band gap, though 0.3 above one edge of absorption."}, "notes": ["HSE06's band edges were sought on its k-mesh, at points where the ground state's bands lie at or near their edges, and where its own levels pointed to a narrower gap. So a place that symmetry doesn't fix is usually taken from those bands, and is only rough.", "The change that spin–orbit coupling makes to the gap is from HSE06 made self-consistent with it.", "Coordinates of k are in the reciprocal axes of the conventional cell."], "structure": {"cell": {"a": 8.445, "b": 8.52, "c": 8.604, "alpha": 76, "beta": 65.67, "gamma": 74.51}, "sites": [["C", "2i", 0.044, 0.3291, 0.2088], ["C", "2i", 0.1248, 0.6881, 0.6374], ["C", "2i", 0.218, 0.2812, 0.2389], ["C", "2i", 0.2211, 0.3866, 0.3573], ["C", "2i", 0.2501, 0.972, 0.2403], ["C", "2i", 0.2778, 0.8065, 0.3498], ["C", "2i", 0.2864, 0.5834, 0.6662], ["C", "2i", 0.3722, 0.2972, 0.0669], ["H", "2i", 0.0244, 0.768, 0.1361], ["H", "2i", 0.035, 0.4577, 0.1464], ["H", "2i", 0.0491, 0.2603, 0.1135], ["H", "2i", 0.1286, 0.9921, 0.2162], ["H", "2i", 0.1217, 0.3665, 0.4868], ["H", "2i", 0.1195, 0.1076, 0.4424], ["H", "2i", 0.1872, 0.8027, 0.9786], ["H", "2i", 0.1956, 0.5154, 0.3013], ["H", "2i", 0.2759, 0.5899, 0.7955], ["H", "2i", 0.2898, 0.4543, 0.6638], ["H", "2i", 0.3069, 0.7127, 0.2696], ["H", "2i", 0.3425, 0.0797, 0.3689], ["H", "2i", 0.3613, 0.9794, 0.1176], ["H", "2i", 0.3511, 0.3572, 0.3672], ["H", "2i", 0.3641, 0.2366, 0.9727], ["H", "2i", 0.3941, 0.7949, 0.381], ["H", "2i", 0.3668, 0.4282, 0.0162], ["H", "2i", 0.4091, 0.6188, 0.5715], ["H", "2i", 0.4984, 0.2467, 0.0835], ["O", "2i", 0.1442, 0.7148, 0.072], ["N", "2i", 0.1183, 0.7867, 0.5013], ["N", "2i", 0.2356, 0.1053, 0.3321], ["I", "2i", 0.2809, 0.045, 0.745]], "relaxed_in": "r²SCAN+rVV10", "starting_structure": "a measured one from the Crystallography Open Database"}, "values": {"band_gap_eV": 4.81, "gap_type": "indirect, but nearly direct", "valence_top_at": "zone-boundary point k = (0.5, 0, 0.5)", "conduction_bottom_at": "near k = (0.6, 0.56, 0.31)", "least_direct_gap_eV": 4.83, "least_direct_gap_at": "zone-boundary point k = (0.5, 0.5, 0.5)", "band_gap_with_spin_orbit_eV": 4.61, "least_direct_gap_with_spin_orbit_eV": 4.63}, "ground_state": {"method": "r²SCAN+rVV10", "program": "dft", "energy_above_hull_meV_per_atom": 91, "band_gap_eV": 3.95, "band_gap_with_spin_orbit_eV": 3.76, "magnetic_order": "none"}, "run_times": {"this_property": ["HSE06 single point with band energies, 2 runs (62 atoms): 14 s (8 k-points, bands at 3 k-points) and 26 s (12 k-points, bands at 7 k-points) on 16 vCPUs (AMD EPYC).", "HSE06+SOC single point with band energies (62 atoms, 8 k-points, bands at 3 k-points): 79 s on 32 vCPUs (AMD EPYC).", "Together these used 53 vCPU-minutes."]}}